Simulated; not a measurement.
{"formula": "K2NaCrH6", "space_group": "Fm-3m", "property": "effective masses", "method": {"name": "r²SCAN without spin–orbit coupling or phonons, as the bare bands' conductivity masses, averaged over each edge's carriers at 300 K", "program": "The DFT code and BoltzTraP2 26.3.1", "known_error": "We have no test on magnets or on bands as narrow as its holes', whose masses depend strongly on the functional, and whose real carriers often hop as small polarons."}, "notes": ["The distance to the next band is the least at one k-point, among the states within 0.1 eV of the edge.", "The masses are averaged over magnetic domains.", "The moments are held in their order, which a real crystal may have lost at 300 K. Another order, even of nearly the same energy, can halve or double a heavy mass.", "Values are capped at 50 mₑ. A heavier mass is only rough, and the interpolation's noise can make it far too light.", "The remaining notes are on the crystal's structure and ground state.", "r²SCAN can choose the wrong magnetic order, or give one to a crystal that really has none."], "caution": "Some of these results are doubtful; see the notes after them.", "values": {"electron_mass_mₑ": 0.87, "electron_density_of_states_mass_mₑ": 0.86, "effective_density_of_conduction_states_at_300_K_per_cm3": 2e+19, "distance_to_the_next_conduction_band_of_its_spin_eV": 0.41, "hole_mass_mₑ": "over 50", "hole_density_of_states_mass_mₑ": 49, "effective_density_of_valence_states_at_300_K_per_cm3": 8.6e+21, "distance_to_the_next_valence_band_of_its_spin_eV": 0.0}, "structure": {"cell": {"a": 8.108}, "sites": [["K", "8c", 0.25, 0.25, 0.25], ["Na", "4a", 0, 0, 0], ["Cr", "4b", 0.5, 0.5, 0.5], ["H", "24e", 0.2842, 0, 0]], "relaxed_in": "r²SCAN", "starting_structure": "a calculated one from the Alexandria database"}, "ground_state": {"method": "r²SCAN", "program": "dft", "energy_above_hull_meV_per_atom": 0, "magnetic_order": "antiferromagnetic"}, "notes_on_the_results": {"notes": ["Holes: 140 mₑ in all directions. Their density-of-states mass, with all bands and valleys, is 49.0 mₑ. At the edge's own wavevector, the next band of its spin lies 0.03 eV lower. Among the states within 0.1 eV of the edge, that vertical distance falls to zero.", "HSE06 puts a band edge in another valley, so the masses may differ from these.", "The magnetic cell is twice as large as the crystal's primitive cell. That folds the bands, so the next band can be the same one, brought from another wavevector.", "The interpolation failed our checks on a uniform k-mesh of 245 points, so these masses are from one of 490, with any finer points near the band edges.", "The remaining notes are on the crystal's structure and ground state.", "Without a U, the gap in r²SCAN of a compound with moments on an open d shell can be several times too narrow."]}, "run_times": {"this_property": ["r²SCAN single point with band energies, 10 runs (20 atoms, 216 k-points, spin-polarised): from 9 s (bands at 53 k-points) to 31 s (bands at 198 k-points) on 16 vCPUs, summing to 2.9 min.", "BoltzTraP2, band interpolation and Boltzmann transport, 2 runs (20 atoms, 10 bands): 5 s (175 irreducible k-points) and 5 s (370 irreducible k-points) on 4 vCPUs (Intel Xeon).", "Together these used 47 vCPU-minutes."]}}